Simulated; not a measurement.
{"formula": "Sr2Rh2As2N", "space_group": "C2/m", "property": "Bader charges", "method": {"name": "r²SCAN, with Bader's analysis of the density", "program": "our DFT code", "known_error": "In our tests on over 100 crystals, our DFT code's and VASP's mean charges of an element differed by 0.01 e in the median, and by about 0.3 e at most, in perchlorates, where our DFT code's match a calculation with all the electrons."}, "notes": ["A Bader charge is not an oxidation state: in a salt it's usually smaller, and in an alloy it also counts how the atoms share the space.", "Our own script averages the atoms' charges, and gives any maximum of the density on a bond between two like atoms of a non-metal or metalloid to those atoms.", "Electrons between the atoms, as in an electride, count as an atom's unless the density has a maximum there."], "structure": {"cell": {"a": 11.742, "b": 3.982, "c": 7.182, "beta": 123.9}, "sites": [["Sr", "4i", 0.4436, 0, 0.7088], ["Rh", "4i", 0.1882, 0, 0.0707], ["As", "4i", 0.182, 0, 0.7232], ["N", "2a", 0, 0, 0]], "relaxed_in": "r²SCAN", "starting_structure": "a calculated one from the Alexandria database"}, "values": {"mean_charges_e": {"Sr": 1.42, "Rh": -0.12, "As": -0.65, "N": -1.29}, "mean_basin_volumes_Å3": {"Sr": 18.4, "Rh": 18.8, "As": 25.6, "N": 13.7}}, "ground_state": {"method": "r²SCAN", "program": "our DFT code", "energy_above_hull_meV_per_atom": 81, "magnetic_order": "none"}, "run_times": {"this_property": ["Our DFT code, r²SCAN single point with Bader charges (7 atoms, 675 k-points): 11 s on 16 vCPUs (AMD EPYC)."]}}